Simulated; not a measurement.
{"fragment": "H2", "formula": "H2", "covered_by": "cymene*, 2 in the cell, or 1.3 a nm²", "abbreviations": {"cymene": "p-cymene, C10H14"}, "face": "Ru(0001)", "about": "Part of a network of reactions for the thermal atomic layer deposition of Ru on itself. The slab was cut from the crystal at rev-vdW-DF2's lattice (a = 2.711, c = 4.276 Å), and is 6.4 Å thick, with its lowest 50% of atoms held. In rev-vdW-DF2's tests of this slab with Cl, CO and an adatom, a finer k-mesh than the energies' moved an energy of adsorption by up to 0.01 eV (0.5%), a wider cell (where the site was the same) by 0.01 eV (0.6%), and more held layers by 0.07 eV (3.3%), where the percentages are of those energies' mean size.", "method": "Plane-wave PAW DFT in our DFT code. rev-vdW-DF2 made the structures and vibrations, from starts that learned potentials proposed, and r²SCAN+rVV10, optB88-vdW and RPBE are single points on those structures. optB88-vdW is close kin to rev-vdW-DF2, so their agreement shows little. RPBE has no dispersion, so it binds large fragments too weakly, to the slab and to each other. A star marks what is adsorbed. Energies are electronic, with no zero-point energy unless they say so. PET-MAD ran with D3 dispersion. The slab is Ru100, with its lowest 50 atoms held, in a cell of 1.59 nm² by 25 Å, with a dipole correction. Its k-mesh is 2×2 shifted for structures and 3×3 shifted for energies, which are extrapolated from a Gaussian smearing of 0.2 eV. Each energy had a search for lower electronic states. rev-vdW-DF2's also tested for a magnet, and the other methods have spin only where it found one. In a bond or a structure the slab's atoms are marked (s) and the layer's (l), and z is from the slab's highest atom under the layer alone. Atoms count as bonded within 1.22 times the sum of their covalent radii plus 0.1 Å, and hollows of different stacking aren't told apart. Wavenumbers are with the slab held still, so by the reduced mass the stretch of a bond to one of its atoms is too low, by up to about half where that atom is much the lighter. The layer is held still too, so the stretch of a heavy atom's bond to one of its light atoms can be several times too low. The layer's copies are spectators, and whatever the equation names is added to them. Every structure has that same count, which stay whole on the slab but are arranged anew, and its energy is taken against the layer alone, as its own search arranged it, which needn't be the lowest way. What is added can squeeze the spectators into the rest of a small cell, which can cost more than on a wide face at this coverage. Only a metal atom that is added, bare or in a complex, may bond to spectators, and not if one of its ligands is their like. Any other bond to one counts as another species, and so as another step. Whether such a layer would form, or last at a process's temperature, isn't tested here.", "the_layer_alone_in_rev-vdW-DF2": {"copies_by_their_bonds": {"C to 1 Ru (×5); H to 1 Ru": 2}}, "known_errors": ["Against 9 binding energies of H, O and small molecules on Ru, Rh and Ir, derived from measurements, the mean absolute error was 0.33 eV (29% of the mean size) in rev-vdW-DF2, 0.49 (43%) in r²SCAN+rVV10, 0.33 (29%) in optB88-vdW and 0.29 (25%) in RPBE. In rev-vdW-DF2, all of them were too strong. RPBE's error is mostly that of NH₃ and two alkanes, which it binds too weakly or not at all. In rev-vdW-DF2, 7 differences between them of over 0.2 eV (0.61 on average) were 25% off, and 100% had the right sign. So rev-vdW-DF2 missed our pass mark (0.2 eV and 25%, with differences under 50% off and 85% right in sign). Trends between faces are barely tested. No measured case had a halogen, a precursor or a large ligand, or was on Mo or a compound.", "That check is of clean faces. Among spectators only two values were checked, water's binding among O on Ru and CO's barrier to burning among O on Rh (with 0.44 of a layer, against the measured 0.5), and the mean absolute error was 0.18 eV (20% of the mean size) in rev-vdW-DF2, 0.33 (37%) in r²SCAN+rVV10, 0.18 (21%) in optB88-vdW and 0.27 (30%) in RPBE. These are too few for a pass.", "A lower arrangement may exist. A fragment that is no step's reactant has seldom had such a start.", "Of 161 random states and tops on covered faces, a search twice as long from another seed found one lower by over 0.1 eV for 29 (18%), by 1.12 eV at most, and only a higher one for 25. It found one for 1 of the 2 that had none.", "In 14 random cases with no spin in the narrower cells, VASP's r²SCAN+rVV10 gave the saddles' heights over their two ends within 0.008 eV of this program's on average (1.0% of their mean size), and 0.04 eV at worst."], "search": "The learned potential PET-MAD relaxed 56 starts, and then 32 changes to the lowest. The starts brought the free molecule down onto the layer or into a hole in it, or took its poses from the clean face, so a lower form may lie behind a barrier. Another learned potential relaxed the lowest again. DFT relaxed 5 of the proposed structures.", "reaction": "H2(g) → H2*", "its_energy_eV": {"covered": {"rev-vdW-DF2": -0.42, "r²SCAN+rVV10": -0.57, "optB88-vdW": -0.35, "RPBE": -0.16, "range": "0.41 eV, 109% of their mean size (0.22 eV without RPBE)", "signs": "agree"}, "clean": {"rev-vdW-DF2": -0.52, "r²SCAN+rVV10": -0.69, "optB88-vdW": -0.44, "RPBE": -0.28}}, "rise_from_the_clean_face_eV": {"rev-vdW-DF2": 0.11, "r²SCAN+rVV10": 0.11, "optB88-vdW": 0.1, "RPBE": 0.13, "range": "0.03 eV, 27% of their mean size (0.01 eV without RPBE)", "signs": "agree"}, "in_rev-vdW-DF2": {"bonded": "H to 1 Ru (×2)", "bonded_on_the_clean_face": "H to 1 Ru (×2)", "bonds_to_the_slab_Å": {"H1–Ru(s)": [1.7], "H2–Ru(s)": [1.7]}, "own_bonds_Å": {"H1–H2": 0.99}, "bader_charge_e": -0.11, "bader_charges_e": {"H1": -0.06, "H2": -0.05}, "work_function_eV": {"the_layer_alone": 3.63, "with_it": 3.57}, "wavenumbers_cm-1": "209 257 346 561 1812 1961", "to_the_nearest_spectators_Å": ["H1–H(l) 2.56", "H1–H(l) 3.21"], "structure_Å": "H1 0.00 0.00 1.62; H2 0.07 0.99 1.62; Ru(s) -0.12 0.49 0.00; H(l) -2.47 0.63 1.82; H(l) 1.44 -2.49 3.04"}, "notes": ["Some of the clean face's values are from a cell of another width."], "doubts": ["Some of these results are doubtful; see the notes after them."], "notes_on_the_results": {"doubts": ["In rev-vdW-DF2 1 of 5 starts of H2* didn't stay as they were. The lowest of those became 2 H*, 0.66 eV below the given state, which may be short-lived.", "On PET-MAD 9 of 40 starts of H2* on the clean face broke up, so it may split as it lands. Its state is only the lowest that stayed whole."]}, "run_times": ["a search for a fragment's layers with the learned potential PET-MAD (244 atoms): 3,726 s on 16 vCPUs (AMD EPYC).", "anneals by molecular dynamics, and relaxations with a learned potential, and not DFT (148 atoms): 156 s on one shared H100.", "relaxations with a learned potential, and not DFT, 2 runs (148 to 150 atoms): 2 s each on one shared H100.", "rev-vdW-DF2 relaxation of a slab in our DFT code, 9 runs (148 to 150 atoms): 346 to 2,353 s each on 16 vCPUs (AMD EPYC, Intel Xeon).", "rev-vdW-DF2 single point on a slab in our DFT code, with a search for lower electronic states, 6 runs (148 to 150 atoms): 151 to 3,206 s each on 16 vCPUs (AMD EPYC, Intel Xeon).", "a search for a fragment's poses with the learned potential PET-MAD (102 atoms): 235 s on 16 vCPUs (AMD EPYC).", "a search for a fragment's poses among spectators with the learned potential PET-MAD (150 atoms): 1,364 s on 16 vCPUs (Intel Xeon).", "r²SCAN+rVV10 single point on a slab in our DFT code, with a search for lower electronic states, 4 runs (148 to 150 atoms): 397 to 1,691 s each on 16 vCPUs (AMD EPYC, Intel Xeon).", "optB88-vdW single point on a slab in our DFT code, with a search for lower electronic states, 4 runs (148 to 150 atoms): 103 to 310 s each on 16 vCPUs (AMD EPYC, Intel Xeon).", "RPBE single point on a slab in our DFT code, with a search for lower electronic states, 4 runs (148 to 150 atoms): 88 to 225 s each on 16 vCPUs (AMD EPYC, Intel Xeon).", "rev-vdW-DF2 force constants of an adsorbate by finite differences in our DFT code (150 atoms): 432 s on 16 vCPUs (AMD EPYC).", "rev-vdW-DF2 relaxation with a molecule's height held in our DFT code, with the learned potential PET-MAD choosing the steps, 2 runs (150 atoms): 565 to 764 s each on 16 vCPUs (Intel Xeon)."]}